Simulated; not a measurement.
{"formula": "Sr6Y2Al4O15", "space_group": "C2", "property": "doping limits", "method": {"name": "r²SCAN supercells of the charged native defects, at one k-point, corrected for their size, and set against HSE06's band edges", "program": "VASP 6.6.1, with our DFT code for the band edges and the permittivity, and pydefect 0.10.1 for the correction", "known_error": "Where two crystals' limits differed by 0.75 eV or more, the one with the lower value had reached the higher measured carrier density in 26 of 26 p-type pairs, mostly against three oxides, and 36 of 47 n-type ones, and in wide gaps the limits can be too hopeful by 0.7 eV or more."}, "notes": ["A limit is the Fermi level at which the first of these native defects costs nothing, and says nothing of whether a dopant dissolves or is shallow.", "The remaining notes are on the crystal's structure and ground state.", "The gap in r²SCAN is typically 20 to 30% too narrow, by our tests."], "caution": "Some of these results are doubtful; see the notes after them.", "values": {"host_band_gap_eV": 5.72, "p_type_limit_above_valence_band_eV": null, "n_type_limit_below_conduction_band_eV": 0.44, "growth_for_these_limits": "the best for each doping"}, "structure": {"cell": {"a": 17.58, "b": 5.733, "c": 7.697, "beta": 90.75}, "sites": [["Sr", "2a", 0, 0, 0], ["Sr", "2b", 0, 0.9351, 0.5], ["Sr", "4c", 0.1591, 0.5644, 0.9671], ["Sr", "4c", 0.1733, 0.5451, 0.5042], ["Y", "4c", 0.157, 0.0404, 0.2463], ["Al", "4c", 0.0131, 0.5004, 0.2267], ["Al", "4c", 0.1907, 0.0521, 0.7561], ["O", "2a", 0, 0.5037, 0], ["O", "4c", 0.0432, 0.2159, 0.272], ["O", "4c", 0.0706, 0.6136, 0.6918], ["O", "4c", 0.0883, 0.7039, 0.2589], ["O", "4c", 0.1371, 0.0324, 0.9481], ["O", "4c", 0.1592, 0.0398, 0.5372], ["O", "4c", 0.2399, 0.3199, 0.7667], ["O", "4c", 0.2393, 0.3293, 0.2269]], "relaxed_in": "r²SCAN", "starting_structure": "a calculated one from the Materials Project"}, "ground_state": {"method": "r²SCAN", "program": "our DFT code", "energy_above_hull_meV_per_atom": 0, "magnetic_order": "none"}, "notes_on_the_results": {"notes": ["The limits are from vacancies of Sr, Y, Al and O; interstitial Sr, Y, Al and O; the antisites O on Sr, O on Y, O on Al, Sr on O, Y on O, Y on Sr, Al on O, Al on Sr and Sr on Y. Of the sites of Sr and O, only three each were calculated. Net charges are in brackets, with any spin. With its electrons paired, each is taken at its usual charges, or, if it has none, at growing charges of both signs, up to one that is too great for it, and beyond 4 only as far as its ions' full charges lead. Unpaired electrons are tried where one of those states has a level for them. A listed state needn't be the defect's stable one anywhere in the gap, and at a high charge may include carriers that the host traps beside it. The supercell has 81 atoms, and its images lie 9.6 Å apart. There, at one k-point, VASP relaxed 175 defect structures with PBEsol, and then, with r²SCAN, each defect's best at each charge that it held. A relaxation stops, often at its first step in the second functional, once it is predicted to gain under 4 meV more in the first or 8 meV in the second, and that gain is counted. One that runs out of steps may have up to 50 meV left. The size correction (after Kumagai and Oba) uses a static permittivity of 12 to 21 by axis.", "Aligned by the mean electrostatic potential, HSE06's valence-band top lies 0.77 eV below r²SCAN's, and its conduction-band bottom 0.14 eV above r²SCAN's, whose gap is 4.82 eV with the supercell's settings. The chemical potentials are bounded by the crystal's competing phases, calculated in our DFT code with r²SCAN at 0 K, and by O₂ at 1000 K and 1 bar, with free energies from CODATA and the NIST-JANAF tables. Any lower form of its own formula is ignored.", "p-type limit: not settled, since the whole cell rearranged around one form of the O vacancy (2+), one form of Sr on O (4+) and one form of Al on O (5+), which might pin first. The structures that did settle put it at 1.27 eV or more, counted from the valence-band top into the gap. With the Fermi level at that value, Y on Sr (+) costs nothing. This is with chemical potentials, counted from the elements at 0 K, of −4.85 eV for Sr, −8.18 eV for Y, −7.09 eV for Al and −1.10 eV for O, in equilibrium with O₂ gas at 1000 K and 1 bar, solid Sr₁₀Al₆O₁₉ from the Materials Project and solid SrO from the Materials Project.", "In that growth, with the Fermi level at the valence-band top, the formation energies, in the order in which the donors would pin it, are −1.27 eV for Y on Sr (+), −3.20 eV for interstitial Al (3+), −1.54 eV for the O vacancy (2+), −2.28 eV for interstitial Y (3+), −1.21 eV for interstitial Sr (2+), −2.83 eV for Al on O (5+), −1.54 eV for Sr on O (4+), −0.79 eV for Al on O (4+, spin 1/2), 0.29 eV for Y on O (4+, spin 1/2), 0.56 eV for Sr on O (3+, spin 1/2), 1.30 eV for interstitial Al (2+, spin 1/2), 0.78 eV for Al on Sr (+), 2.45 eV for Al on O (3+), 2.55 eV for Y on O (3+), 2.78 eV for O on Al (3+), 1.32 eV for the O vacancy (+, spin 1/2), 3.32 eV for O on Al (2+, spin 1/2), 3.79 eV for Sr on O (2+), 6.49 eV for Al on O (2+, spin 1/2), 7.83 eV for Y on O (2+, spin 1/2), 4.72 eV for O on Al (+), 6.53 eV for O on Y (+), 11.09 eV for Al on O (+) and 12.84 eV for Y on O (+). For a lower form of O on Al (+) and Y on O (5+) there is only a rough estimate from PBEsol, by which each would pin the Fermi level later. Y on Sr (+) has 8 O at 2.29 to 2.89 Å, where Sr had 8 O at 2.51 to 2.87 Å.", "n-type limit: 0.44 eV, counted from the conduction-band bottom into the gap. With the Fermi level there, the Y vacancy (3−) and Sr on Y (−) cost nothing. This is in the growth that favours n-type doping most, with chemical potentials, counted from the elements at 0 K, of −0.32 eV for Sr, −1.22 eV for Y, −0.29 eV for Al and −5.65 eV for O, in equilibrium with solid SrY₂O₄ from the Materials Project and solid SrAl₂ from the Materials Project.", "In that growth, with the Fermi level at the conduction-band bottom, the formation energies, in the order in which the acceptors would pin it, are −1.31 eV for the Y vacancy (3−), −0.44 eV for Sr on Y (−), −0.77 eV for interstitial O (2−), −0.74 eV for the Sr vacancy (2−), −1.06 eV for O on Y (5−), −0.73 eV for O on Sr (4−), −0.01 eV for the Al vacancy (3−), 0.09 eV for O on Al (5−), 2.20 eV for O on Y (4−, spin 1/2), 2.37 eV for O on Sr (3−, spin 1/2), 3.37 eV for O on Al (4−, spin 1/2), 3.05 eV for Al on O (3−), 5.12 eV for O on Y (3−), 3.61 eV for Al on O (2−, spin 1/2), 3.68 eV for the Al vacancy (2−, spin 1/2), 5.68 eV for O on Al (3−), 3.83 eV for the Y vacancy (2−, spin 1/2), 9.03 eV for Sr on O (4−), 6.98 eV for Y on O (3−), 5.31 eV for O on Sr (2−), 5.47 eV for Sr on O (2−), 8.28 eV for Sr on O (3−, spin 1/2), 2.94 eV for interstitial O (−, spin 1/2), 6.74 eV for Y on O (2−, spin 1/2), 3.83 eV for Al on O (−), 8.98 eV for O on Y (2−, spin 1/2), 9.07 eV for O on Al (2−, spin 1/2), 4.65 eV for the Sr vacancy (−, spin 1/2), 6.91 eV for Y on O (−), 9.71 eV for O on Sr (−, spin 1/2), 12.82 eV for O on Y (−, spin 1) and 13.03 eV for O on Al (−). For Sr on O (−), a lower form of Y on O (−), a lower form of Y on O (3−), a lower form of Y on O (2−, spin 1/2) and Y on O (4−) there is only a rough estimate from PBEsol, by which each would pin the Fermi level later. Around the Y vacancy (3−), its 6 nearest O (at first 2.21 to 2.32 Å away) move by 0.1 to 0.3 Å outwards.", "HSE06 often falls short in a gap this wide. DD-RSH-CAM, a hybrid whose exact exchange follows the crystal's screening in r²SCAN, puts the band edges 7.5 eV apart, by our DFT code and without spin–orbit coupling. In oxides that is often 0.5 eV or more too wide. With its edges in place of HSE06's, the same defects would give an n-type limit of 0.93 eV. In our tests on four oxides and nitrides, published n-type limits lay within about 0.2 eV of DD-RSH-CAM's, and three p-type ones between the two hybrids'.", "O on Sr (2+), O on Sr (+), O on Y (3+), O on Y (2+) and O on Al (4+) are left out, since each doesn't hold that charge here, and takes electrons from the valence band or from distant atoms. A hole or an electron in a wide orbital that is made of a band's own states is taken to move with that band's edge from r²SCAN to HSE06. The formation energies above include that change, which is 1.54 eV for O on Y (+), 0.77 eV for the Sr vacancy (−, spin 1/2) and 0.77 eV for the Y vacancy (2−, spin 1/2)."]}, "run_times": {"this_property": ["Our DFT code, r²SCAN single point (27 atoms, 24 k-points): 18 s on 4 vCPUs (Intel Xeon).", "Our DFT code, HSE06 single point with band energies (27 atoms, 15 k-points, bands at 3 k-points): 6.9 min on 16 vCPUs (Intel Xeon).", "Our DFT code, r²SCAN single point with band energies (27 atoms, 50 k-points, bands at 4 k-points): 35 s on 16 vCPUs (Intel Xeon).", "Our DFT code, r²SCAN DFPT Γ-point phonons, permittivity and Born charges with their ground state (27 atoms, 24 k-points, 48-point k-mesh for the field's response in a reduced basis): 33 min on 16 vCPUs (Intel Xeon).", "pydefect, finite-size charge corrections, 232 runs: 2 to 4 s each on 4 vCPUs, summing to 9.8 min.", "Our DFT code, r²SCAN DFPT permittivity and Born charges with their ground state (27 atoms, 24 k-points, 48-point k-mesh for the field's response in a reduced basis): 88 s on one H100 GPU.", "Our DFT code, RPA@r²SCAN dielectric matrix at one q-point with its ground state (27 atoms, 3 k-points, 1,618 empty bands, 150 eV screening cutoff): 2.8 min on 16 vCPUs (AMD EPYC).", "Our DFT code, DD-RSH-CAM single point (27 atoms, 15 k-points): 86 s on 16 vCPUs (Intel Xeon).", "Our DFT code, DD-RSH-CAM's screened stand-in single point with band energies (27 atoms, 15 k-points, bands at 3 k-points): 2.6 min on 16 vCPUs (Intel Xeon).", "Its runs, timed or not, include those on the perfect crystal, and any on an element, but not those behind its hull of competing phases."]}}